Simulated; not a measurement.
{"formula": "CsHgBr3", "space_group": "P3_121", "property": "lattice thermal conductivity", "of": {"temperature_K": 300}, "method": {"name": "harmonic phonons by finite displacements in r²SCAN+rVV10", "program": "Our DFT code for the forces and phonopy 4.13 for the interpolation, with our own scripts for the force constants and sums", "known_error": "In our tests of r²SCAN, 11 of 136 crystals with a measured structure had an imaginary mode, and in 7 crystals whose lowest mode was at 20i to 73i cm⁻¹, VASP's lay within 9 cm⁻¹ of it."}, "notes": ["The values leave out spin–orbit coupling.", "The remaining notes are on the crystal's structure and ground state.", "The gap of a halide in r²SCAN+rVV10 is typically 25 to 35% too narrow, by our tests."], "caution": "Some of these results are doubtful; see the notes after them.", "structure": {"cell": {"a": 8, "c": 9.722}, "sites": [["Cs", "3a", 0.3018, 0, "1/3"], ["Hg", "3b", 0.3299, 0, "5/6"], ["Br", "3a", 0.7902, 0, "1/3"], ["Br", "6c", 0.2429, 0.7341, 0.0092]], "relaxed_in": "r²SCAN+rVV10", "starting_structure": "a calculated one from the Materials Cloud three-dimensional crystals database, as copied in the data set Massive Atomic Diversity"}, "values": {"conductivity_W_per_m_K": null}, "ground_state": {"method": "r²SCAN+rVV10", "program": "our DFT code", "energy_above_hull_meV_per_atom": 0, "magnetic_order": "none"}, "notes_on_the_results": {"notes": ["No conductivity was calculated, since the Boltzmann equation needs every phonon to be real.", "There are imaginary modes at 1 of the 4 wavevectors that were calculated. The lowest calculated mode is 9i cm⁻¹ at M. It has 60% of its kinetic energy on Br, 30% on Cs and 10% on Hg. Br moves furthest. So the crystal would probably distort at 0 K, unless zero-point motion prevents it. Heat can make such a structure stable, which harmonic phonons can't show."]}, "run_times": {"this_property": ["Our DFT code, r²SCAN+rVV10 single point (15 atoms, 4×4×4 k-mesh): 31 s on 4 vCPUs (AMD EPYC).", "Our DFT code, r²SCAN+rVV10 single point, 73 runs: from 15 s (15 atoms, 4×4×4 k-mesh) to 50 s (30 atoms, 32 k-points) on 16 vCPUs, summing to 35 min.", "Our DFT code, r²SCAN DFPT permittivity and Born charges with their ground state (15 atoms, 36 k-points, further k-points of its own for the field's response): 31 s on 16 vCPUs (AMD EPYC).", "phonopy, phonon spectrum and thermal properties from given force constants (15 atoms): 4 s on 4 vCPUs (AMD EPYC).", "phonopy, phonon density of states from given force constants (15 atoms): 3 s on 4 vCPUs (AMD EPYC).", "Together these used 9.5 vCPU-hours."]}}